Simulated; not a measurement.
{"formula": "OsP2", "space_group": "Pnnm", "property": "orbital make-up of the electronic states", "method": {"name": "r²SCAN, with Löwdin's projections of the states", "program": "our DFT code", "known_error": "In our tests on 61 crystals, our DFT code and VASP agreed within 0.05 eV on a centre and 1 point on a share nine times in ten, but another choice of orbitals often changes a share by 10 to 60% of itself, and typically moves a centre by 0.1 eV, or by 0.3 for an early metal's d and 0.7 for a metal's p."}, "notes": ["Our DFT code projects the states on free atoms' orbitals, made orthogonal by Löwdin's method, and our own script averages over energy, so counts and shares are approximate.", "A shell's centre is the mean energy of the middle 80% of its filled states, over all its element's atoms, and its marks are the means around their 10% and 90% points. Its count includes its share of the bonds, so a formally empty shell has one too.", "Energies are from the valence-band top, and states are counted down to −12 eV, or −17 for P 3p. A shell may have gaps between its marks, so its centre is a mean and needn't be a level. Weight in a distant band can pull a mark far out, and the centre too.", "The shares of the highest filled and the lowest empty state are means over any states that are degenerate with them. Those within 0.3 eV can differ, since a flatter band nearby can outweigh that state.", "The rest of the states lies in shells that aren't named, such as most elements' outer s, or in no orbital, as between the atoms. Most metals' empty p shells aren't projected on, so their neighbours' counts and shares take in part of that weight.", "These states are calculated without spin–orbit coupling, which would split Os 5d."], "values": {"filled_shells": {"Os 5d": {"electrons_per_atom": 7.1, "centre_eV": -2.81, "lower_mark_eV": -6.5, "upper_mark_eV": -0.6}, "P 3p": {"electrons_per_atom": 3.4, "centre_eV": -3.97, "lower_mark_eV": -8.2, "upper_mark_eV": -1.0}}, "shares_within_0.3_eV_of_the_valence_band_top_percent": {"Os 5d": 71, "P 3p": 25, "the rest": 4}, "shares_within_0.3_eV_of_the_conduction_band_bottom_percent": {"P 3p": 55, "Os 5d": 42, "the rest": 3}, "shares_of_the_highest_filled_state_percent": {"Os 5d": 65, "P 3p": 31, "the rest": 4}, "shares_of_the_lowest_empty_state_percent": {"P 3p": 55, "Os 5d": 43, "the rest": 2}}, "structure": {"cell": {"a": 5.101, "b": 5.909, "c": 2.943}, "sites": [["Os", "2a", 0, 0, 0], ["P", "4g", 0.1633, 0.3729, 0]], "relaxed_in": "r²SCAN", "starting_structure": "a measured one from the Crystallography Open Database"}, "ground_state": {"method": "r²SCAN", "program": "our DFT code", "energy_above_hull_meV_per_atom": 0, "magnetic_order": "none"}, "notes_on_the_results": {"notes": ["The remaining notes are on the crystal's structure and ground state.", "At its size, the gap in r²SCAN is typically 20 to 40% too narrow, by our tests, and can be under half the real one."]}, "run_times": {"this_property": ["Our DFT code, r²SCAN single point with density of states (6 atoms, 300 k-points, 2,090-point k-mesh for the density of states): 9 s on 16 vCPUs (AMD EPYC)."]}}